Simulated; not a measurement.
{"material": "amorphous Al₅₈B₂₅La₁₇ oxynitride with 38% N", "family": "silicate glasses and oxynitrides", "design": {"base": "Al", "second": "B", "second_percent": 25, "third": "La", "third_percent": 17, "fourth": null, "fourth_percent": 0, "nitrogen": 38}, "nominal_atomic_percent": {"Al": 25.66, "B": 11.06, "La": 7.52, "N": 21.19, "O": 34.57}, "method": "One cell of this glass, which learned potentials quenched from the melt and DFT then relaxed. One cell's values scatter about the glass's. Springs kept the hot anions from pairing. So fast a quench leaves more disorder than a real glass has, and the composition may really crystallise or unmix. VASP then calculated the cells in r²SCAN+rVV10 at one k-point, without spin. A cell counts as relaxed if no force is over 0.15 eV/Å. A learned potential proposes how the ions follow a strain or a field, and directions in which it slides are pinned. That can leave one cell's modulus a fifth too high. The moduli are Voigt's averages, an upper bound. Neighbours are counted within 1.32 times the cation's usual distance to its three nearest anions, and their means are over the cations. The mean bond length averages each kind of bond's median. The formation energy is from the elements' crystals and molecules, whose runs had their own cutoff and k-meshes, with no correction. The electrons' responses are plain r²SCAN's. The spectrum is of independent electrons on a finer mesh, with the empty bands raised by HSE06's shift. Tauc's line is fitted where α is 30,000 to 200,000 per cm, and no gap is given where it ends well below the cells' lowest transitions. The index is at 633 nm, from ε∞ in a finite field, with that spectrum's dispersion.", "check_against_measurements": {"summary": "Against measurements on dense films and bulk glasses of oxides and oxynitrides, this method's mean error, and its root-mean-square error in a change, were: density 1% low and 5% (45 cases); Young's modulus 18% low and 21% (29 cases); index 1% high and 3% (34 cases); dielectric constant κ 3% low and 37% (76 cases); Tauc gap 13% low and 23% (31 cases, and 1 with no value). Over amorphous materials of all sorts, they were 1% high and 2% for 50 bond lengths, and 1% high and 13% for 53 coordination numbers. No formation energy or thermal conductivity was compared.", "properties": {"density": {"bar": "met", "least_change_taken_as_resolved": "12%"}, "Young's modulus": {"bar": "missed, with an error in a change of 21% (23% among films), against a bar of 11% and 64% for predicting no change", "least_change_taken_as_resolved": "26%"}, "refractive index": {"bar": "missed, with an error in a change of 4.1% among films, against a bar of 3.5% and 19% for predicting no change", "least_change_taken_as_resolved": "7%"}, "dielectric constant κ": {"bar": "missed, with an error in a change of 37% (45% among films), against a bar of 15% and 90% for predicting no change", "least_change_taken_as_resolved": "57%"}, "Tauc gap": {"bar": "missed, with an error in a change of 23%, against a bar of 9% and 39% for predicting no change", "least_change_taken_as_resolved": "26%"}, "mean bond length": {"bar": "missed, with an error in a change of 2.7% among films, against a bar of 2% and 22% for predicting no change", "least_change_taken_as_resolved": "4%"}, "mean coordination number": {"bar": "missed, with an error in a change of 13% (15% among films), against a bar of 10% and 69% for predicting no change", "least_change_taken_as_resolved": "17%"}}}, "caution": "Some of these results are doubtful; see the notes after them.", "atoms_in_the_cell": {"Al": 27, "B": 11, "La": 8, "N": 22, "O": 36}, "density_g_per_cm3": 3.8, "youngs_modulus_gpa": 137.052, "mean_coordination": 4.348, "mean_bond_length_angstrom": 1.969, "formation_energy_ev_per_atom": -2.442, "static_dielectric_constant": 10.427, "refractive_index": 1.909, "tauc_gap_ev": 4.877, "bulk_modulus_gpa": 119.763, "shear_modulus_gpa": 52.339, "electronic_dielectric_constant": 3.551, "hse06_gap_between_levels_at_gamma_ev": 4.257, "failures": [], "structure_from_the_learned_potential": {"cubic_cell_side_angstrom": 10.768, "positions_angstrom": {"Al": [[0.747, 9.044, 8.494], [7.855, 10.7, 5.226], [3.122, 4.789, 7.838], [9.923, 7.891, 0.209], [3.02, 10.728, 5.738], [5.657, 3.403, 2.494], [9.098, 2.561, 10.154], [5.4, 5.047, 9.002], [2.551, 8.3, 6.228], [1.792, 6.889, 1.178], [4.219, 1.106, 1.318], [4.303, 2.286, 9.103], [0.493, 6.067, 6.915], [5.059, 6.406, 1.112], [6.949, 7.259, 10.142], [1.593, 1.531, 2.979], [7.098, 8.44, 6.843], [10.254, 8.563, 5.633], [5.333, 0.144, 7.202], [9.773, 3.43, 7.849], [0.662, 5.05, 9.917], [3.408, 4.525, 0.384], [6.063, 2.407, 5.637], [0.553, 9.083, 2.724], [5.354, 9.673, 10.605], [0.093, 0.751, 6.483], [0.642, 3.472, 1.72]], "B": [[0.793, 6.677, 3.979], [3.424, 9.822, 8.553], [4.297, 1.515, 4.108], [10.294, 0.36, 4.07], [6.567, 2.43, 0.393], [2.481, 2.346, 6.86], [7.408, 4.569, 4.152], [4.769, 6.767, 6.422], [8.336, 3.693, 1.837], [3.078, 9.373, 1.367], [6.764, 2.687, 8.463]], "La": [[8.182, 7.5, 2.941], [8.122, 0.43, 1.796], [8.448, 10.372, 8.906], [3.045, 4.711, 4.213], [10.077, 3.704, 4.655], [4.956, 8.73, 4.066], [7.604, 5.723, 6.794], [1.273, 1.074, 9.922]], "N": [[3.902, 4.084, 9.405], [3.623, 9.661, 7.107], [7.364, 3.97, 2.869], [5.854, 1.859, 1.499], [10.511, 3.469, 9.512], [10.762, 7.859, 3.988], [2.28, 9.628, 9.318], [9.874, 10.449, 5.286], [4.636, 5.906, 7.538], [1.3, 3.259, 3.462], [7.878, 3.006, 0.642], [2.692, 3.634, 6.426], [2.001, 8.692, 1.695], [6.985, 10.213, 6.799], [0.349, 6.56, 0.144], [0.816, 7.992, 6.906], [4.598, 0.677, 5.185], [5.711, 2.027, 7.521], [9.792, 4.987, 6.939], [4.477, 4.602, 1.887], [5.915, 7.45, 5.879], [4.226, 10.051, 1.265]], "O": [[8.329, 5.568, 4.404], [1.006, 1.739, 1.354], [3.332, 6.376, 0.504], [4.908, 2.766, 4.085], [8.675, 8.002, 6.118], [9.675, 1.378, 3.478], [7.43, 1.585, 4.957], [2.852, 1.757, 8.063], [7.312, 7.776, 8.507], [2.589, 9.334, 4.762], [6.132, 5.701, 10.462], [7.006, 10.252, 10.757], [3.403, 1.25, 3.007], [0.765, 10.744, 3.457], [6.112, 2.294, 9.843], [3.492, 1.692, 10.635], [8.264, 7.353, 0.511], [6.764, 4.12, 8.339], [0.89, 5.818, 5.099], [3.547, 6.96, 5.616], [0.057, 10.689, 7.981], [10.084, 8.802, 9.5], [10.178, 2.309, 6.574], [7.406, 9.686, 3.753], [5.482, 7.976, 10.765], [9.876, 9.062, 1.666], [9.698, 3.946, 2.001], [1.793, 1.224, 6.004], [1.525, 5.511, 8.311], [1.558, 6.25, 2.898], [9.503, 0.9, 10.577], [8.228, 2.309, 8.526], [5.794, 7.197, 2.565], [6.663, 4.135, 5.253], [1.66, 4.254, 0.503], [4.724, 10.36, 9.044]]}}, "structure_relaxed_by_dft": {"cubic_cell_side_angstrom": 10.75, "positions_angstrom": {"Al": [[0.744, 9.016, 8.495], [7.835, 10.69, 5.215], [3.12, 4.777, 7.824], [9.899, 7.881, 0.21], [2.991, 10.676, 5.707], [5.649, 3.397, 2.509], [9.084, 2.561, 10.131], [5.401, 5.039, 8.99], [2.541, 8.26, 6.209], [1.79, 6.869, 1.161], [4.198, 1.118, 1.324], [4.305, 2.266, 9.081], [0.5, 6.051, 6.904], [5.042, 6.391, 1.114], [6.921, 7.261, 10.137], [1.594, 1.526, 2.995], [7.064, 8.439, 6.84], [10.228, 8.541, 5.632], [5.303, 0.169, 7.151], [9.754, 3.417, 7.833], [0.66, 5.042, 9.896], [3.407, 4.504, 0.38], [6.08, 2.449, 5.638], [0.564, 9.066, 2.726], [5.331, 9.669, 10.57], [0.085, 0.742, 6.473], [0.651, 3.458, 1.714]], "B": [[0.797, 6.669, 3.974], [3.408, 9.798, 8.536], [4.299, 1.505, 4.13], [10.274, 0.353, 4.068], [6.547, 2.433, 0.389], [2.477, 2.334, 6.835], [7.419, 4.586, 4.135], [4.766, 6.742, 6.412], [8.326, 3.699, 1.823], [3.075, 9.36, 1.349], [6.752, 2.684, 8.441]], "La": [[8.172, 7.495, 2.928], [8.121, 0.451, 1.791], [8.414, 10.362, 8.888], [3.05, 4.704, 4.205], [10.08, 3.707, 4.65], [4.951, 8.722, 4.054], [7.608, 5.735, 6.794], [1.269, 1.075, 9.909]], "N": [[3.904, 4.067, 9.382], [3.582, 9.627, 7.092], [7.362, 3.972, 2.864], [5.841, 1.863, 1.505], [10.503, 3.46, 9.491], [10.739, 7.84, 3.986], [2.275, 9.61, 9.32], [9.844, 10.422, 5.275], [4.643, 5.885, 7.526], [1.311, 3.265, 3.455], [7.856, 3.014, 0.63], [2.672, 3.627, 6.412], [2.002, 8.673, 1.684], [6.956, 10.208, 6.782], [0.335, 6.542, 0.144], [0.809, 7.972, 6.899], [4.576, 0.644, 5.188], [5.703, 2.046, 7.491], [9.779, 4.977, 6.933], [4.467, 4.589, 1.892], [5.899, 7.442, 5.877], [4.225, 10.044, 1.275]], "O": [[8.341, 5.585, 4.385], [1.024, 1.723, 1.362], [3.329, 6.356, 0.49], [4.923, 2.757, 4.115], [8.651, 8.0, 6.138], [9.657, 1.379, 3.479], [7.406, 1.587, 4.945], [2.862, 1.733, 8.03], [7.277, 7.78, 8.502], [2.583, 9.278, 4.731], [6.117, 5.695, 10.458], [6.988, 10.238, 10.737], [3.403, 1.267, 3.02], [0.768, 10.722, 3.462], [6.097, 2.273, 9.82], [3.485, 1.686, 10.611], [8.237, 7.35, 0.519], [6.779, 4.124, 8.342], [0.899, 5.804, 5.095], [3.538, 6.916, 5.601], [0.057, 10.655, 7.963], [10.05, 8.788, 9.482], [10.152, 2.297, 6.555], [7.39, 9.674, 3.739], [5.449, 7.972, 0.006], [9.869, 9.054, 1.665], [9.697, 3.93, 1.983], [1.78, 1.209, 5.969], [1.529, 5.5, 8.298], [1.582, 6.253, 2.895], [9.488, 0.903, 10.562], [8.221, 2.294, 8.506], [5.778, 7.181, 2.567], [6.68, 4.154, 5.245], [1.662, 4.24, 0.496], [4.72, 10.357, 9.007]]}}, "notes_on_the_results": {"known_limit": "Over the 6 cells of amorphous Al₅₈B₂₅La₁₇ oxynitride with 38% N, 5 of the 67 B atoms have only two neighbours. The learned potential's fast quench often leaves such atoms, so boron's coordination here, and the properties that depend on it, needn't be a real glass's."}, "run_times": ["melt and quench on the learned potential PET-MAD-S 1.6 (with VASP's single points, to correct its pressure), 6 runs (97 to 104 atoms): 5,759 to 8,906 s each on 4 vCPUs (AMD EPYC).", "r²SCAN+rVV10 relaxation in VASP, 6 runs (97 to 104 atoms): 356 to 860 s each on 16 vCPUs (AMD EPYC, Intel Xeon).", "r²SCAN response to a field in VASP, 4 runs (97 to 104 atoms): 1,178 to 1,976 s each on 16 vCPUs (AMD EPYC).", "r²SCAN+rVV10 force constants in VASP, 4 runs (97 to 104 atoms): 470 to 819 s each on 16 vCPUs (AMD EPYC, Intel Xeon).", "r²SCAN+rVV10 elastic constants in VASP, 6 runs (97 to 104 atoms): 793 to 1,270 s each on 16 vCPUs (AMD EPYC, Intel Xeon).", "HSE06 levels in VASP, 4 runs (97 to 104 atoms): 128 to 216 s each on 16 vCPUs (AMD EPYC, Intel Xeon).", "r²SCAN optical spectrum in VASP, 4 runs (97 to 104 atoms): 554 to 1,091 s each on 16 vCPUs (AMD EPYC, Intel Xeon)."]}